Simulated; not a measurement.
{"material": "amorphous W₄₀Ni₃₀P₂₀B₁₀", "nominal_atomic_percent": {"B": 10.0, "Ni": 30.0, "P": 20.0, "W": 40.0}, "how_its_cells_were_made": "The learned potential PET-MAD-S 1.6 cooled 6 melts of about 100 atoms (starting temperature 4200 to 4500 K) at 110 to 120 K/ps, with its pressure corrected to DFT's, to 45% of their starting temperature, and then to 300 K in a few ps. VASP, in r²SCAN at one k-point, without spin, then relaxed each glass's atoms and volume at 0 K. So fast a quench leaves more disorder than a real glass has, and the composition may really crystallise or unmix.", "cell": "Number 6 of 6. One cell's values scatter about the glass's.", "atoms_in_the_cell": {"B": 10, "Ni": 30, "P": 20, "W": 40}, "structure": {"method": "A learned potential's quench, relaxed in r²SCAN by VASP.", "cubic_cell_side_angstrom": 10.894, "positions_angstrom": {"B": [[6.7, 10.3, 9.56], [3.23, 5.43, 5.22], [9.5, 6.57, 6.55], [8.41, 8.36, 2.1], [3.71, 9.68, 10.47], [7.82, 0.2, 10.7], [3.96, 2.83, 8.12], [0.05, 2.87, 0.77], [1.27, 1.87, 6.22], [0.86, 9.84, 0.97]], "Ni": [[5.24, 3.54, 9.5], [4.46, 4.39, 1.53], [10.51, 10.79, 4.04], [0.56, 4.45, 1.94], [8.64, 10.07, 6.16], [9.55, 7.29, 3.39], [8.16, 6.51, 1.4], [5.81, 0.8, 4.92], [4.87, 10.43, 8.76], [4.04, 8.68, 1.64], [8.3, 7.79, 5.51], [3.93, 5.88, 9.64], [10.37, 8.27, 1.27], [6.57, 9.41, 4.61], [6.6, 1.49, 9.66], [0.41, 10.08, 7.97], [6.02, 5.98, 0.31], [1.08, 5.29, 4.9], [1.78, 10.17, 9.98], [1.91, 3.14, 8.01], [2.49, 3.45, 5.61], [3.26, 1.45, 6.84], [7.88, 6.53, 9.66], [10.48, 0.69, 6.34], [5.68, 1.81, 7.4], [0.74, 6.68, 9.19], [6.44, 8.99, 2.07], [7.06, 1.71, 1.21], [9.57, 5.4, 8.3], [2.62, 3.94, 3.21]], "P": [[4.97, 2.29, 0.4], [6.69, 4.65, 1.99], [1.03, 7.88, 7.41], [6.86, 3.96, 5.71], [10.08, 5.07, 3.54], [9.86, 7.48, 10.22], [0.48, 4.74, 7.25], [6.11, 7.36, 5.22], [8.81, 4.55, 10.28], [9.25, 1.63, 3.48], [4.26, 2.28, 5.11], [8.86, 9.31, 4.02], [2.64, 10.6, 7.96], [2.87, 3.94, 9.82], [6.66, 10.88, 6.67], [0.79, 7.23, 3.85], [3.97, 6.54, 0.86], [0.59, 6.21, 0.61], [6.4, 0.18, 2.92], [6.06, 5.45, 8.98]], "W": [[9.05, 2.14, 10.49], [2.82, 0.16, 1.21], [0.21, 1.01, 1.81], [7.89, 8.83, 10.75], [3.01, 6.49, 3.15], [4.94, 4.47, 4.09], [2.08, 8.0, 0.37], [5.56, 6.86, 2.87], [8.93, 3.66, 1.81], [8.18, 1.89, 6.04], [3.42, 1.43, 9.66], [8.71, 0.26, 8.46], [10.1, 10.26, 10.46], [2.32, 2.76, 1.04], [5.41, 10.71, 0.53], [2.96, 8.28, 8.71], [7.32, 5.99, 6.96], [6.93, 8.83, 7.88], [5.35, 8.18, 10.1], [4.63, 1.92, 2.78], [4.4, 9.65, 6.31], [8.62, 10.62, 1.97], [2.58, 5.75, 7.32], [4.71, 4.37, 6.82], [7.7, 5.62, 3.98], [0.62, 1.53, 9.83], [0.39, 4.19, 10.04], [10.78, 8.69, 5.52], [0.09, 2.81, 4.55], [7.64, 3.45, 8.21], [1.86, 10.51, 5.57], [7.13, 2.72, 3.61], [4.09, 10.02, 3.7], [2.64, 7.75, 5.55], [10.26, 2.67, 7.75], [1.64, 9.33, 3.02], [9.35, 4.46, 5.85], [4.95, 7.14, 7.46], [2.15, 1.35, 3.78], [9.48, 8.21, 7.99]]}}, "density": {"method": "The volume that VASP's r²SCAN gave after the learned potential's quench.", "known_error": "Against 31 measured amorphous metals it was 3% high on average, and its root-mean-square error in a change was 9%.", "g_per_cm3": 12.6}, "resistivity": {"method": "Calculated by the Kubo–Greenwood formula, in r²SCAN without spin, by our plane-wave PAW DFT code, at 500 eV on a shifted 3×3×3 mesh. The formula's delta function is broadened to a half-width of 0.1 eV at 1/e of its height. The conductivity is averaged over the axes. The structure is VASP's relaxed one, with no thermal motion, so the temperature enters only by the Fermi function. Spin–orbit coupling, localisation beyond the cell, and a real sample's impurities, voids and surfaces are left out.", "known_error": "It narrowly missed our bar on 93 measured amorphous metals with under 40% of Mn, Fe and Co. It was about 10% low on average, and the root-mean-square error of the logarithm was 26% (32% among films), against 53% for one constant. By a split made afterwards, the 71 that are based on transition metals give 21% against 28%, with 83% of clearly different pairs in the right order, where our bar is 85%. All ten that measure over 300 µΩ cm came out at 0.4 to 0.7 of that. Only one of the 93 held nitrogen, and none was a boride or phosphide of an early transition metal.", "cautions": ["Some of these results are doubtful; see the notes after them."], "at_300_k_microohm_cm": 206.0, "at_other_broadenings_microohm_cm": {"0.05 eV": 218.0, "0.2 eV": 189.0, "0.4 eV": 174.0}, "notes_on_the_results": {"cautions": ["In this cell, the program found no broadening at which the conductivity is level at 300 K.", "The ten checked alloys that were calculated at over 200 µΩ cm came out at 0.5 to 1.4 of their measured values, and mostly too low."]}}, "density_of_states": {"method": "Our sums over the same levels, in r²SCAN without spin, by our plane-wave PAW DFT code, each broadened by exp(−x²/s²) with s = 0.15 eV, and counting both spins.", "known_error": "It wasn't checked against measurements. A measured Sommerfeld coefficient is larger than the bare one, by the electrons' coupling to vibrations and spins.", "at_the_fermi_level_per_ev_and_atom": 0.51}, "run_times": ["r²SCAN ground state and Kubo–Greenwood sums in our DFT code (100 atoms): 177 s on 16 vCPUs (AMD EPYC)."]}